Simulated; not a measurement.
{"formula": "SmMoO4Br", "space_group": "P-1", "property": "electric field gradients and quadrupole couplings", "method": {"name": "r²SCAN", "program": "our DFT code", "known_error": "In our tests on 74 crystals, 83 quadrupole couplings of various elements lay typically 10% from the measured ones, and within 25% four times in five, though small ones can be far off."}, "notes": ["The gradients are for atoms at rest. Vzz is the tensor's principal value of largest size. A coupling is the size of eQVzz/h, for the isotope's tabulated quadrupole moment Q (Stone, IAEA, INDC(NDS)-0833, 2021). A site's number counts its element's sites in the structure's order.", "Any hyperfine field from the 4f moments of Sm is left out.", "The remaining notes are on the crystal's structure and ground state.", "Sm is calculated as trivalent, with its 4f electrons held in the core, so their moment and levels are left out. Its PAW file is pslibrary's, regenerated with an added f projector that was set by agreement with VASP.", "Sm's empty 4f level may really lie below the conduction band, and narrow the gap.", "The gap in r²SCAN is usually too narrow, unless a real 4f level lies inside it."], "caution": "Some of these results are doubtful; see the notes after them.", "values": {"sites": {"Sm1": {"Vzz_1e21_V_per_m2": null}, "Sm2": {"Vzz_1e21_V_per_m2": null}, "Mo1": {"Vzz_1e21_V_per_m2": 8.62, "asymmetry": 0.1, "isotope": "95Mo", "quadrupole_coupling_size_MHz": 4.58, "highest_NQR_line_MHz": 1.37}, "Mo2": {"Vzz_1e21_V_per_m2": 7.9, "asymmetry": 0.39, "isotope": "95Mo", "quadrupole_coupling_size_MHz": 4.2, "highest_NQR_line_MHz": 1.22}, "O1": {"Vzz_1e21_V_per_m2": -3.55, "asymmetry": 0.74, "isotope": "17O", "quadrupole_coupling_size_MHz": 2.2, "highest_NQR_line_MHz": 0.607}, "O2": {"Vzz_1e21_V_per_m2": -3.4, "asymmetry": 0.7, "isotope": "17O", "quadrupole_coupling_size_MHz": 2.1, "highest_NQR_line_MHz": 0.585}, "O3": {"Vzz_1e21_V_per_m2": 3.14, "asymmetry": 0.82, "isotope": "17O", "quadrupole_coupling_size_MHz": 1.94, "highest_NQR_line_MHz": 0.53}, "O4": {"Vzz_1e21_V_per_m2": -2.32, "asymmetry": 0.97, "isotope": "17O", "quadrupole_coupling_size_MHz": 1.43, "highest_NQR_line_MHz": 0.382}, "O5": {"Vzz_1e21_V_per_m2": -3.0, "asymmetry": 0.94, "isotope": "17O", "quadrupole_coupling_size_MHz": 1.86, "highest_NQR_line_MHz": 0.496}, "O6": {"Vzz_1e21_V_per_m2": -2.84, "asymmetry": 0.9, "isotope": "17O", "quadrupole_coupling_size_MHz": 1.76, "highest_NQR_line_MHz": 0.472}, "O7": {"Vzz_1e21_V_per_m2": -2.58, "asymmetry": 0.82, "isotope": "17O", "quadrupole_coupling_size_MHz": 1.6, "highest_NQR_line_MHz": 0.435}, "O8": {"Vzz_1e21_V_per_m2": -2.73, "asymmetry": 0.86, "isotope": "17O", "quadrupole_coupling_size_MHz": 1.69, "highest_NQR_line_MHz": 0.458}, "Br1": {"Vzz_1e21_V_per_m2": 8.46, "asymmetry": 0.46, "Vzz_axis": "at 39° to its shortest bond (to Sm)", "isotope": "79Br", "quadrupole_coupling_size_MHz": 63.1, "highest_NQR_line_MHz": 32.6}, "Br2": {"Vzz_1e21_V_per_m2": 11.4, "asymmetry": 0.17, "Vzz_axis": "at 22° to its shortest bond (to Sm)", "isotope": "79Br", "quadrupole_coupling_size_MHz": 85.1, "highest_NQR_line_MHz": 42.7}}}, "structure": {"cell": {"a": 6.916, "b": 7.337, "c": 11.203, "alpha": 106.56, "beta": 107.13, "gamma": 92.11}, "sites": [["Sm", "2i", 0.1025, 0.3569, 0.2319], ["Sm", "2i", 0.1409, 0.1241, 0.7312], ["Mo", "2i", 0.2353, 0.8176, 0.1341], ["Mo", "2i", 0.2745, 0.5878, 0.6313], ["O", "2i", 0.1105, 0.0229, 0.1816], ["O", "2i", 0.1246, 0.6598, 0.1999], ["O", "2i", 0.1627, 0.794, 0.6991], ["O", "2i", 0.1751, 0.7312, 0.9634], ["O", "2i", 0.1791, 0.5055, 0.4593], ["O", "2i", 0.1923, 0.4253, 0.7032], ["O", "2i", 0.4605, 0.3691, 0.322], ["O", "2i", 0.4994, 0.8663, 0.2068], ["Br", "2i", 0.2444, 0.0252, 0.4839], ["Br", "2i", 0.3041, 0.2846, 0.0194]], "relaxed_in": "r²SCAN", "starting_structure": "a calculated one from the Materials Project"}, "ground_state": {"method": "r²SCAN", "program": "our DFT code", "energy_above_hull_meV_per_atom": 0, "magnetic_order_without_4f_moments": "none"}, "notes_on_the_results": {"notes": ["In 10²¹ V/m², Vzz comes out as +11.1 (asymmetry 0.70) at Sm1 and −9.78 (asymmetry 0.99) at Sm2. That isn't given as a value, since the 4f electrons are frozen as a round shell, which leaves out their own gradient.", "By Löwdin's projections, Br1's p orbital along the axis of Vzz holds 1.75 electrons, and the two across it 1.86 each on average; Br2's p orbital along the axis of Vzz holds 1.74 electrons, and the two across it 1.88 each on average. These counts move charge from anions to cations, so they compare only between sites with like neighbours, and to about 0.03 electron. In our tests an imbalance of under 0.2 electron followed the gradient poorly.", "Where the asymmetry is near 1, Vzz's sign and axis say little."]}, "run_times": {"this_property": ["Our DFT code, r²SCAN single point with electric field gradients (28 atoms, 96 k-points): 29 s on 16 vCPUs (AMD EPYC).", "Our DFT code, r²SCAN single point (28 atoms, 96 k-points): 38 s on 16 vCPUs (AMD EPYC).", "Together these used 18 vCPU-minutes."]}}